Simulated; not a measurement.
{"formula": "Ag3SbSe4", "space_group": "Pmn2_1", "property": "point defect", "of": {"defect": "Si on Sb's site"}, "method": {"name": "r²SCAN+rVV10 supercell at one k-point, searched from several starting structures in PBEsol, corrected for its size, and set against HSE06's band edges", "program": "VASP 6.6.1, with our DFT code for the band edges and the permittivity, and pydefect 0.10.1 for the correction", "known_error": "Twenty-four acceptors' levels were 0.26 eV from measured ones on average, and mostly too deep; formation energies were 0.5 eV off for Schottky and Frenkel pairs, nearly all in halides, and a like calculation of neutral oxygen vacancies was 0.8 eV off."}, "notes": ["Charges from +1 to −1 were calculated, in a supercell of 48 atoms whose images lie 10.2 Å apart. There, at one mean-value k-point, away from Γ, VASP relaxed eight defect structures with PBEsol, and then, with r²SCAN+rVV10, the best at each charge that the defect held. A relaxation stops, often at its first step in the second functional, once it is predicted to gain under 4 meV more in the first or 8 meV in the second, and that gain is counted. One that runs out of steps may have up to 50 meV left. The size correction (after Kumagai and Oba) uses a static permittivity of 11.6 to 12.3 by axis, from our DFT code's perturbation theory with r²SCAN. That functional gives this crystal a direct gap of only 0.37 eV, so the permittivity is a rough one, from a coarse k-mesh that avoids the points of high symmetry.", "Only the nearest neighbours are listed, so longer bonds may be left out.", "The remaining notes are on the crystal's structure and ground state.", "r²SCAN+rVV10 puts Cu's and Ag's filled d levels too high, so such a compound's gap is typically 0.6 to 1.1 eV too narrow, and can close."], "caution": "Some of these results are doubtful; see the notes after them.", "structure": {"cell": {"a": 8.137, "b": 7.531, "c": 6.805}, "sites": [["Ag", "2a", 0, 0.1641, 0], ["Ag", "4b", 0.203, 0.2804, 0.3669], ["Sb", "2a", 0, 0.8039, 0.3981], ["Se", "2a", 0, 0.0964, 0.5783], ["Se", "2a", 0, 0.8192, 0.0285], ["Se", "4b", 0.2454, 0.6238, 0.5025]], "relaxed_in": "r²SCAN+rVV10", "starting_structure": "a guess, made by putting other elements into another crystal's structure, and relaxing or resizing it with learned potentials"}, "values": {"host_band_gap_eV": 0.88, "stable_charges": [0, -1], "transition_levels": [{"charges": "0/-1", "above_valence_band_eV": 0.05, "below_conduction_band_eV": 0.83, "kind": "shallow acceptor"}], "formation_energy_with_fermi_level_at_valence_band_top_eV": {"0": 0.7, "-1": 0.75}, "formation_energy_with_fermi_level_in_mid_gap_eV": 0.31, "growth_for_these_energies": {"favours_the_defect": "most", "chemical_potentials_from_elements_at_0_K_eV": {"Si": -1.85, "Sb": -0.66}, "in_equilibrium_with": ["the phases into which the crystal would decompose, in its place", "solid AgSe₂ (structure by analogy)", "solid Ag₂Se from the Materials Project", "solid AgSbSe₂ (structure by analogy)", "solid Ag₈SiSe₆ from Alexandria"]}}, "ground_state": {"method": "r²SCAN+rVV10", "program": "our DFT code", "energy_above_hull_meV_per_atom": 46, "magnetic_order": "none"}, "notes_on_the_results": {"notes": ["Aligned by the mean electrostatic potential, HSE06's valence-band top lies 0.34 eV below r²SCAN+rVV10's, and its conduction-band bottom 0.21 eV above r²SCAN+rVV10's, whose gap is 0.32 eV with the supercell's settings. These values leave out spin–orbit coupling, which hardly changes the ground state's gap. Unless it is said below, a deep level stays put while those edges move, so its depth changes by that edge's shift.", "The level (0/−1) is shallow: no deeper state of its hole was found by a search that began in PBEsol, and a hydrogen-like model with a calculated band mass of 0.5 free-electron masses binds it by roughly 0.047 eV.", "At a charge of −1, it has 4 Se at 2.29 Å, where Sb had 4 Se at 2.52 Å.", "These energies put the crystal 46 meV per atom above its competing phases of other formulas, so it is taken as level with them, which narrows the chemical potentials' range or fixes them.", "With the Fermi level less than 0.13 eV below the conduction-band bottom its energy is below zero, so it would form until it had pushed the Fermi level back.", "The remaining notes are on the crystal's structure and ground state.", "The crystal's relaxation moved far from the starting structure.", "The ground state's band edges weren't searched for again with spin–orbit coupling, so its gap with that may be too wide."]}, "run_times": {"this_property": ["Our DFT code, r²SCAN single point, 2 runs (16 atoms): 21 s (24 k-points) and 41 s (96 k-points) on 4 vCPUs (AMD EPYC).", "Our DFT code, r²SCAN single point with band energies (16 atoms, 54 k-points, bands at 63 k-points): 28 s on 16 vCPUs (AMD EPYC).", "Our DFT code, r²SCAN single point with band energies, 2 runs (16 atoms, 54 k-points): 34 s (bands at 9 k-points) and 35 s (bands at 7 k-points) on 4 vCPUs (AMD EPYC).", "Our DFT code, HSE06 single point with band energies (16 atoms, 36 k-points, bands at 2 k-points): 5.0 min on 16 vCPUs (AMD EPYC).", "Our DFT code, HSE06 single point (16 atoms, 36 k-points): 5.2 min on 16 vCPUs (AMD EPYC).", "Our DFT code, r²SCAN single point with band energies (16 atoms, 54 k-points, bands at 4 k-points): 24 s on 4 vCPUs (AMD EPYC).", "Our DFT code, r²SCAN DFPT permittivity and Born charges with their ground state (16 atoms, 24 k-points): 6.6 min on 16 vCPUs (AMD EPYC).", "Our DFT code, r²SCAN DFPT Γ-point phonons with their ground state (16 atoms, 24 k-points): 52 min on 16 vCPUs (AMD EPYC).", "pydefect, finite-size charge corrections, 7 runs: 2 to 4 s each on 4 vCPUs, summing to 20 s.", "Its runs, timed or not, include those on the perfect crystal, and any on an element, but not those behind its hull of competing phases."]}}